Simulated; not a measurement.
{"formula": "YCoGa2", "space_group": "Pnma", "property": "orbital make-up of the electronic states", "method": {"name": "r²SCAN, with Löwdin's projections of the states", "program": "our DFT code", "known_error": "In our tests on 61 crystals, our DFT code and VASP agreed within 0.05 eV on a centre and 1 point on a share nine times in ten, but another choice of orbitals often changes a share by 10 to 60% of itself, and typically moves a centre by 0.1 eV, or by 0.3 for an early metal's d and 0.7 for a metal's p."}, "notes": ["Our DFT code projects the states on free atoms' orbitals, made orthogonal by Löwdin's method, and our own script averages over energy, so counts and shares are approximate.", "A shell's centre is the mean energy of the middle 80% of its filled states, over all its element's atoms, and its marks are the means around their 10% and 90% points. Its count includes its share of the bonds, so a formally empty shell has one too.", "Energies are from the Fermi level, and states are counted down to −12 eV, or −17 for Y 4d, Ga 4s and Ga 4p. A shell may have gaps between its marks, so its centre is a mean and needn't be a level. Weight in a distant band can pull a mark far out, and the centre too.", "Densities of states are of both spins, and are converged to about 5%, except beside narrow peaks and in dips. Those at the Fermi level are averaged over about 0.1 eV, so beside a steep edge they take in its tail.", "The rest of the states lies in shells that aren't named, such as most elements' outer s, or in no orbital, as between the atoms. Most metals' empty p shells aren't projected on, so their neighbours' counts and shares take in part of that weight.", "The d shell of Y is wide enough to take in part of the neighbours' states, so its weight in the filled states and at the Fermi level can be too high.", "The remaining notes are on the crystal's structure and ground state.", "r²SCAN puts the magnetic metals Cr, Fe and Co too low in energy beside many of their compounds, so one that has been made can seem unstable, most of all where that element is among its competing phases."], "caution": "The crystal's structure or ground state is in some doubt; see the notes after the results.", "structure": {"cell": {"a": 7.455, "b": 6.601, "c": 5.558}, "sites": [["Y", "4c", 0.0373, 0.25, 0.1141], ["Co", "4c", 0.3787, 0.25, 0.8632], ["Ga", "8d", 0.1698, 0.0565, 0.603]], "relaxed_in": "r²SCAN", "starting_structure": "a calculated one from the Alexandria database"}, "values": {"filled_shells": {"Y 4d": {"electrons_per_atom": 2.1, "centre_eV": -2.52, "lower_mark_eV": -7.0, "upper_mark_eV": -0.4}, "Co 3d": {"electrons_per_atom": 7.9, "centre_eV": -1.8, "lower_mark_eV": -3.2, "upper_mark_eV": -0.7}, "Ga 4s": {"electrons_per_atom": 1.1, "centre_eV": -6.86, "lower_mark_eV": -9.3, "upper_mark_eV": -2.9}, "Ga 4p": {"electrons_per_atom": 2.3, "centre_eV": -3.12, "lower_mark_eV": -7.3, "upper_mark_eV": -0.8}}, "states_at_the_fermi_level_per_eV_per_atom": 0.52, "mean_states_per_eV_per_atom_in_ranges_from_the_fermi_level": {"−1.5 to 0 eV": 0.91, "−0.3 to 0 eV": 0.53, "0 to 0.3 eV": 0.61, "0 to 1.5 eV": 0.55}, "shares_at_the_fermi_level_percent": {"Co 3d": 40, "Y 4d": 28, "Ga 4p": 25, "Ga 4s": 3, "the rest": 5}, "states_at_the_fermi_level_per_eV_per_atom_of_its_element": {"Y 4d": 0.58, "Co 3d": 0.85, "Ga 4s": 0.027, "Ga 4p": 0.26}}, "ground_state": {"method": "r²SCAN", "program": "our DFT code", "energy_above_hull_meV_per_atom": 94, "magnetic_order": "antiferromagnetic"}, "notes_on_the_results": {"notes": ["Within 1.5 eV of the Fermi level the density of states, per eV and atom and averaged over about 0.1 eV, is highest (1.48) at −1.40 eV. Within 1.5 eV of the Fermi level it is lowest (0.32) at +0.85 eV.", "The remaining notes are on the crystal's structure and ground state.", "Another structure of this formula, one built by analogy with a form of GdCoGa₂, in space group Cmmm, lies 59 meV per atom below the crystal.", "Only some starts reach its moments, and DFT often gives such a metal moments that the real one lacks, so this one's may not be real."]}, "run_times": {"this_property": ["Our DFT code, r²SCAN single point with density of states (16 atoms, 210 k-points, 1,080-point k-mesh for the density of states, spin-polarised): 2.2 min on 16 vCPUs (AMD EPYC)."]}}